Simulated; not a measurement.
{"formula": "Ag2SO4", "space_group": "I-42m", "property": "electric field gradients and quadrupole couplings", "method": {"name": "r²SCAN", "program": "dft", "known_error": "In our tests on 74 crystals, 83 quadrupole couplings of various elements lay typically 10% from the measured ones, and within 25% four times in five, though small ones can be far off."}, "notes": ["The gradients are for atoms at rest. Vzz is the tensor's principal value of largest size. A coupling is the size of eQVzz/h, for the isotope's tabulated quadrupole moment Q (Stone, IAEA, INDC(NDS)-0833, 2021).", "The remaining notes are on the crystal's structure and ground state.", "r²SCAN puts Cu's and Ag's filled d levels too high, so such a compound's gap is typically 0.8 to 1.5 eV too narrow, and can close."], "caution": "The crystal's structure or ground state is in some doubt; see the notes after the results.", "values": {"sites": {"Ag": {"Vzz_1e21_V_per_m2": 13.1, "asymmetry": 0.0}, "S": {"Vzz_1e21_V_per_m2": 0.056, "asymmetry": 0.0, "isotope": "33S", "quadrupole_coupling_size_MHz": 0.095, "highest_NQR_line_MHz": 0.047}, "O": {"Vzz_1e21_V_per_m2": 13.6, "asymmetry": 0.35, "Vzz_axis": "towards a neighbouring S", "isotope": "17O", "quadrupole_coupling_size_MHz": 8.44, "highest_NQR_line_MHz": 2.48}}}, "structure": {"cell": {"a": 5.953, "c": 5.959}, "sites": [["Ag", "4d", 0, 0.5, 0.25], ["S", "2a", 0, 0, 0], ["O", "8i", 0.1459, 0.1459, 0.141]], "relaxed_in": "r²SCAN", "starting_structure": "a calculated one from the Alexandria database"}, "ground_state": {"method": "r²SCAN", "program": "dft", "energy_above_hull_meV_per_atom": 26, "magnetic_order": "none"}, "notes_on_the_results": {"notes": ["By Löwdin's projections, O's p orbital along the axis of Vzz holds 1.45 electrons, and the two across it 1.79 each on average. These counts move charge from anions to cations, so they compare only between sites with like neighbours, and to about 0.03 electron. In our tests such counts followed large changes of a gradient, but not always those of about 10%.", "The remaining notes are on the crystal's structure and ground state.", "The crystal lies 26 meV per atom above another structure of this formula, one from the Materials Project in space group Fddd."]}, "run_times": {"this_property": ["r²SCAN single point with electric field gradients (7 atoms, 7×7×7 k-mesh): 7 s on 4 vCPUs (AMD EPYC).", "r²SCAN single point (7 atoms, 7×7×7 k-mesh): 9 s on 4 vCPUs (AMD EPYC).", "Together these used 64 vCPU-seconds."]}}